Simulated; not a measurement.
{"material": "amorphous Ti₈₅Bi₁₅ oxide", "nominal_atomic_percent": {"Bi": 5.13, "O": 65.81, "Ti": 29.06}, "how_its_cells_were_made": "The learned potential PET-MAD-S 1.6 cooled 6 melts of about 100 atoms (starting temperature 3100 to 3200 K) at 68 to 71 K/ps, with its pressure corrected to DFT's, to 45% of their starting temperature, and then to 300 K in a few ps. VASP, in r²SCAN+rVV10 without spin, then relaxed each glass's atoms and volume at 0 K. Springs kept the hot anions from pairing. So fast a quench leaves more disorder than a real glass has, and the composition may really crystallise or unmix.", "cells": 6, "density": {"method": "The volume that VASP's r²SCAN+rVV10 gave after the learned potential's quench.", "known_error": "It was 4% from the measured density (root mean square) in 45 oxide glasses and dense films.", "g_per_cm3": 4.86}, "thermal_conductivity": {"method": "Calculated by the harmonic theory of Allen and Feldman, in r²SCAN+rVV10 without spin, by our plane-wave PAW DFT code. That relaxed each cell's atoms again at its volume, to 0.003 eV/Å, and found its force constants by perturbation theory, at 500 eV and Γ. They were interpolated to 4×4×4 wavevectors, with the long-ranged forces of the Born charges. A mode's diffusivity sums its couplings to the others by the heat flux, and we gave that sum's delta function a Gaussian's standard deviation of 1.1 to 1.2 meV, which is four spacings of the lower half of the modes. The modes have Bose–Einstein statistics, and the structure is frozen at every temperature. Anharmonicity, the long free paths of sound waves, any electrons' heat and a film's interfaces are left out.", "known_error": "It usually reads low, and it failed its check on films. For about 55 bulk oxide glasses at room temperature, it gave a median 0.8 of the measured value, and 0.65 to 1.1 for eight in ten. About a quarter of those were measured as diffusivities, which we multiplied by our own heat capacities. For 19 oxide and nitride films the median was 0.8 too, but that range was 0.5 to 1.6, and it predicted the changes between one laboratory's films no better than assuming none. In–Zn and In–Ga–Zn oxides read 0.45 to 0.75, and no oxide of Hf or Zr could be checked. Other temperatures are nearly unchecked, and the cold values can be much lower still, as Si₃N₄'s was at 100 K.", "numerical_tests": "In tests on three to fourteen oxide cells each, other k-points, a higher cutoff or HSE06 moved the value at 300 K by under 2%. Twice the atoms moved Al₂O₃'s by 2%, and SiO₂'s by −1 ± 8%. VASP's force constants, with our own sum, agreed within 3% in two cells.", "cautions": ["Some of these results are doubtful; see the notes after them."], "at_300_k_w_per_m_k": 1.07, "its_standard_error_over_the_cells": 0.03, "by_cell_at_300_k_w_per_m_k": {"1": 0.99, "2": 1.19, "3": 0.994, "4": 1.05, "5": 1.09, "6": 1.1}, "thermal_diffusivity_at_300_k_mm2_per_s": 0.415, "by_temperature_w_per_m_k": {"100 K": 0.465, "150 K": 0.694, "200 K": 0.862, "250 K": 0.982, "300 K": 1.07, "400 K": 1.18, "500 K": 1.24, "600 K": 1.27}, "notes_on_the_results": {"cautions": ["In cells 3 and 4, some interpolated modes away from Γ are imaginary, and are left out."]}}, "minimum_thermal_conductivity": {"method": "Cahill and Pohl's formula, for comparison, with the speeds of sound from Voigt's averages of VASP's r²SCAN+rVV10 elastic constants. For those a learned potential proposed how the ions follow a strain.", "known_error": "For about 75 oxides and nitrides, the value at 300 K was a median 1.0 times the measured one, and 0.7 to 1.6 for eight in ten. Such cells' Young's moduli average about a fifth under the measured ones, so the speeds are probably a tenth low.", "longitudinal_and_transverse_speeds_km_per_s": [5.57, 2.94], "at_300_k_w_per_m_k": 1.1, "at_high_temperature_w_per_m_k": 1.2}, "thermodynamics": {"method": "Our harmonic sums over the same r²SCAN+rVV10 modes of our DFT code, at constant volume.", "known_error": "They weren't checked against measurements. They leave out anharmonicity, expansion, the glass transition and the configurational entropy.", "heat_capacity_j_per_g_k": {"100 K": 0.204, "150 K": 0.32, "200 K": 0.411, "250 K": 0.48, "300 K": 0.53, "400 K": 0.595, "500 K": 0.632, "600 K": 0.655}, "vibrational_entropy_at_300_k_j_per_k_and_mole_of_atoms": 18.7, "zero_point_energy_mev_per_atom": 71.1}, "vibrations": {"method": "Our sums over the same harmonic r²SCAN+rVV10 modes and Allen–Feldman diffusivities of our DFT code, with the cells pooled. A participation ratio is 1 where all atoms share a mode's energy equally.", "known_error": "They weren't checked against measurements. In four cells of various glasses, VASP's wavenumbers agreed within about 5 cm⁻¹ (root mean square). So small a cell describes the lowest band poorly, and overstates a localised mode's participation ratio.", "columns": ["per cent of the modes", "their mean diffusivity in mm²/s", "per cent of the conductivity at 300 K", "their mean participation ratio at Γ", "per cent of the infrared intensity at Γ, by the Born charges of every cell"], "by_wavenumber_per_cm": {"0 to 50": [1.9, 0.697, 4.2, 0.07, 0.3], "50 to 100": [6.0, 0.424, 8.2, 0.16, 1.5], "100 to 150": [7.1, 0.503, 11.3, 0.41, 2.1], "150 to 200": [8.4, 0.486, 12.6, 0.45, 3.6], "200 to 250": [8.8, 0.475, 12.3, 0.46, 6.9], "250 to 300": [8.7, 0.44, 10.8, 0.47, 9.2], "300 to 350": [8.3, 0.419, 9.2, 0.47, 10.2], "350 to 400": [7.7, 0.384, 7.4, 0.44, 9.6], "400 to 450": [7.4, 0.344, 5.9, 0.43, 9.3], "450 to 500": [7.0, 0.322, 4.9, 0.42, 12.6], "500 to 550": [6.4, 0.309, 3.9, 0.38, 9.7], "550 to 600": [5.2, 0.3, 2.8, 0.36, 7.6], "600 to 650": [4.2, 0.289, 2.0, 0.31, 5.7], "650 to 700": [2.9, 0.285, 1.2, 0.29, 3.6], "700 to 750": [2.5, 0.337, 1.1, 0.3, 2.2], "750 to 800": [2.8, 0.358, 1.2, 0.28, 2.1], "800 to 850": [2.6, 0.306, 0.8, 0.22, 1.8], "850 to 900": [1.5, 0.26, 0.3, 0.12, 1.3], "900 to 950": [0.6, 0.191, 0.1, 0.07, 0.8], "950 to 1000": [0.1, 0.043, 0.0, 0.05, 0.0]}}, "dielectric_response": {"method": "Perturbation theory in r²SCAN+rVV10 by our DFT code, on a shifted 2×2×2 mesh, with the ions' part from the harmonic modes at Γ. One soft mode can dominate that part in a cell, so these are medians over every cell.", "known_error": "These weren't themselves checked against measurements. In 356 oxide cells both constants were a median 2% above those of a method in VASP, whose static constant erred by about 25% against measured oxides. That one was 1.6 to 1.8 times too high for five of nine films with much La or Zr, and only 0.4 to 0.6 of the four highest measured constants, those of Nb₂O₅, SrTa₂O₆, LaLuO₃ and a bismuth borate.", "electronic_dielectric_constant": 5.7, "static_dielectric_constant": 39.2, "mean_born_charges_e": {"Bi": 4.77, "O": -2.72, "Ti": 5.35}}, "run_times": ["r²SCAN+rVV10 relaxation, perturbation theory with a field and Allen–Feldman sums in our DFT code, 6 runs (97 to 102 atoms): 483 to 612 s each on 16 vCPUs (AMD EPYC)."]}